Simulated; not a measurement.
{"formula": "La4AlSn8", "space_group": "Pmm2", "property": "orbital make-up of the electronic states", "method": {"name": "r²SCAN, with Löwdin's projections of the states", "program": "our DFT code", "known_error": "In our tests on 61 crystals, our DFT code and VASP agreed within 0.05 eV on a centre and 1 point on a share nine times in ten, but another choice of orbitals often changes a share by 10 to 60% of itself, and typically moves a centre by 0.1 eV, or by 0.3 for an early metal's d and 0.7 for a metal's p."}, "notes": ["Our DFT code projects the states on free atoms' orbitals, made orthogonal by Löwdin's method, and our own script averages over energy, so counts and shares are approximate.", "A shell's centre is the mean energy of the middle 80% of its filled states, over all its element's atoms, and its marks are the means around their 10% and 90% points. Its count includes its share of the bonds, so a formally empty shell has one too.", "Energies are from the Fermi level, and states are counted down to −12 eV, or −17 for La 5d, Al 3p, Sn 5s and Sn 5p. A shell may have gaps between its marks, so its centre is a mean and needn't be a level. Weight in a distant band can pull a mark far out, and the centre too.", "Densities of states are of both spins, and are converged to about 5%, except beside narrow peaks and in dips. Those at the Fermi level are averaged over about 0.1 eV, so beside a steep edge they take in its tail.", "The rest of the states lies in shells that aren't named, such as most elements' outer s, or in no orbital, as between the atoms. Most metals' empty p shells aren't projected on, so their neighbours' counts and shares take in part of that weight.", "The d shell of La is wide enough to take in part of the neighbours' states, so its weight in the filled states and at the Fermi level can be too high.", "The f shell of La is empty in the free atom, so its count is mixed in from other states, and its weight in the filled states and at the Fermi level depends much on the projection.", "These states are calculated without spin–orbit coupling, which would split Sn 5p."], "values": {"filled_shells": {"La 5d": {"electrons_per_atom": 2.2, "centre_eV": -2.07, "lower_mark_eV": -6.8, "upper_mark_eV": -0.5}, "La 4f": {"electrons_per_atom": 0.1, "centre_eV": -1.4, "lower_mark_eV": -4.7, "upper_mark_eV": -0.2}, "Al 3p": {"electrons_per_atom": 2.0, "centre_eV": -4.41, "lower_mark_eV": -8.8, "upper_mark_eV": -1.4}, "Sn 5s": {"electrons_per_atom": 1.4, "centre_eV": -7.07, "lower_mark_eV": -9.2, "upper_mark_eV": -3.1}, "Sn 5p": {"electrons_per_atom": 2.6, "centre_eV": -2.32, "lower_mark_eV": -6.2, "upper_mark_eV": -0.7}}, "states_at_the_fermi_level_per_eV_per_atom": 0.34, "mean_states_per_eV_per_atom_in_ranges_from_the_fermi_level": {"−1.5 to 0 eV": 0.63, "−0.3 to 0 eV": 0.35, "0 to 0.3 eV": 0.36, "0 to 1.5 eV": 0.65}, "shares_at_the_fermi_level_percent": {"Sn 5p": 45, "La 5d": 36, "La 4f": 7, "Sn 5s": 6, "Al 3p": 3, "the rest": 3}, "states_at_the_fermi_level_per_eV_per_atom_of_its_element": {"La 5d": 0.4, "La 4f": 0.077, "Al 3p": 0.13, "Sn 5s": 0.031, "Sn 5p": 0.24}}, "structure": {"cell": {"a": 4.483, "b": 4.635, "c": 18.165}, "sites": [["La", "1a", 0, 0, 0], ["La", "1b", 0, 0.5, 0.4884], ["La", "1c", 0.5, 0, 0.2048], ["La", "1d", 0.5, 0.5, 0.7012], ["Al", "1a", 0, 0, 0.7711], ["Sn", "1a", 0, 0, 0.3503], ["Sn", "1a", 0, 0, 0.6275], ["Sn", "1b", 0, 0.5, 0.1569], ["Sn", "1b", 0, 0.5, 0.8574], ["Sn", "1c", 0.5, 0, 0.5217], ["Sn", "1c", 0.5, 0, 0.8585], ["Sn", "1d", 0.5, 0.5, 0.0522], ["Sn", "1d", 0.5, 0.5, 0.3432]], "relaxed_in": "r²SCAN", "starting_structure": "a calculated one from the Alexandria database"}, "ground_state": {"method": "r²SCAN", "program": "our DFT code", "energy_above_hull_meV_per_atom": 17, "magnetic_order": "none"}, "notes_on_the_results": {"notes": ["Within 1.5 eV of the Fermi level the density of states, per eV and atom and averaged over about 0.1 eV, is highest (1.36) at the upper end of that range. Within 1.5 eV of the Fermi level it is lowest (0.30) at −0.05 eV."]}, "run_times": {"this_property": ["Our DFT code, r²SCAN single point with density of states (13 atoms, 192 k-points, 840-point k-mesh for the density of states): 95 s on 16 vCPUs (AMD EPYC)."]}}